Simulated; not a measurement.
{"formula": "BaMnSnSe4", "space_group": "Fdd2", "property": "effective masses", "method": {"name": "r²SCAN+rVV10 without spin–orbit coupling or phonons, as the bare bands' conductivity masses, averaged over each edge's carriers at 300 K", "program": "The DFT code and BoltzTraP2 26.3.1", "known_error": "We have no test on magnets or on bands as narrow as its holes', whose masses depend strongly on the functional, and whose real carriers often hop as small polarons."}, "notes": ["A carrier's mass is the harmonic mean over directions.", "The distance to the next band is the least at one k-point, among the states within 0.1 eV of the edge.", "Spin–orbit coupling on its heavy atoms can change the masses markedly.", "The moments are held in their order, which a real crystal may have lost at 300 K. Another order, even of nearly the same energy, can halve or double a heavy mass.", "The remaining notes are on the crystal's structure and ground state.", "Without a U, the gap in r²SCAN+rVV10 of a compound with moments on an open d shell can be several times too narrow.", "r²SCAN+rVV10 can choose the wrong magnetic order, or give one to a crystal that really has none."], "structure": {"cell": {"a": 22.345, "b": 22.747, "c": 13.416}, "sites": [["Ba", "8a", 0, 0, 0], ["Ba", "8a", 0, 0, 0.4985], ["Ba", "16b", 0.0009, 0.2479, 0.9989], ["Mn", "16b", 0.0732, 0.3743, 0.288], ["Mn", "16b", 0.1126, 0.3762, 0.7525], ["Sn", "16b", 0.0692, 0.1252, 0.2073], ["Sn", "16b", 0.1148, 0.1246, 0.7487], ["Se", "16b", 0.0301, 0.1236, 0.8723], ["Se", "16b", 0.033, 0.3756, 0.6219], ["Se", "16b", 0.0418, 0.3743, 0.1086], ["Se", "16b", 0.044, 0.1264, 0.3902], ["Se", "16b", 0.1234, 0.2108, 0.6283], ["Se", "16b", 0.1238, 0.0388, 0.1286], ["Se", "16b", 0.1244, 0.0401, 0.625], ["Se", "16b", 0.1243, 0.2105, 0.126]], "relaxed_in": "r²SCAN+rVV10", "starting_structure": "a measured one from the Crystallography Open Database"}, "values": {"electron_mass_mₑ": 2.0, "electron_masses_by_direction_mₑ": {"along b": 1.6, "along c": 2.3, "along a": 2.3}, "electron_density_of_states_mass_mₑ": 1.6, "effective_density_of_conduction_states_at_300_K_per_cm3": 4.9e+19, "conduction_bottom_at": "Γ", "distance_to_the_next_conduction_band_of_its_spin_eV": 0.06, "hole_mass_mₑ": 8.1, "hole_masses_by_direction_mₑ": {"along b": 5.2, "along c": 6.9, "along a": 32}, "hole_density_of_states_mass_mₑ": 6.9, "effective_density_of_valence_states_at_300_K_per_cm3": 4.6e+20, "valence_top_at": "Γ", "distance_to_the_next_valence_band_of_its_spin_eV": 0.0}, "ground_state": {"method": "r²SCAN+rVV10", "program": "dft", "energy_above_hull_meV_per_atom": 0, "magnetic_order": "antiferromagnetic"}, "run_times": {"this_property": ["r²SCAN+rVV10 single point with band energies, 8 runs (56 atoms, 3×3×3 k-mesh, spin-polarised): from 3.0 min (bands at 15 k-points) to 25 min (bands at 160 k-points) on 16 vCPUs (AMD EPYC), summing to 2.5 h.", "BoltzTraP2, band interpolation and Boltzmann transport (56 atoms, 36 bands, 342 irreducible k-points): 5 s on 4 vCPUs (Intel Xeon).", "Together these used 40 vCPU-hours."]}}